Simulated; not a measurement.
{"formula": "TaNb3Zn8", "space_group": "P3m1", "property": "relaxed structure and formation energy", "method": {"name": "r²SCAN", "program": "dft", "known_error": "On alloys and other crystals with few anions or none in our tests, it missed measured formation enthalpies by 0.05 eV per atom and volumes by 1.5% on average. Its competing phases and elements may have used any of our builds. Put on one zero, their energies agreed within 0.13 meV per atom in nine of ten, but about one magnetic run in fifty ended in another state."}, "notes": ["A learned potential took the relaxation's first steps, and DFT finished it. No distortion of lower symmetry was looked for, except any that an order of spins or orbitals brings, so the crystal may be unstable against one.", "The values with spin–orbit coupling rest on a further run, with no atom moved. All the others leave it out.", "The hull is built from a list of measured and predicted phases of these elements, in the same method. Most of those were relaxed by a learned potential and then loosely by DFT, which in a few left the potential's cell as it was.", "In our tests the cohesive energies of 22 transition metals missed by 0.4 eV per atom on average, and a compound carries its elements' errors in proportion.", "The states at the Fermi level are averaged over about 0.1 eV.", "A label such as Nb1 counts that element's sites, in the structure's order.", "The formation energy is relative to bcc Ta, bcc Nb and hcp Zn.", "Our list of phases has no other structure of this formula, so none was compared."], "structure": {"cell": {"a": 5.026, "c": 8.058}, "sites": [["Ta", "1a", 0, 0, 0], ["Nb", "1a", 0, 0, 0.3626], ["Nb", "1b", "1/3", "2/3", 0.4999], ["Nb", "1b", "1/3", "2/3", 0.8628], ["Zn", "1c", "2/3", "1/3", 0.4311], ["Zn", "1c", "2/3", "1/3", 0.9313], ["Zn", "3d", 0.4942, 0.5058, 0.1809], ["Zn", "3d", 0.8392, 0.1608, 0.6815]], "relaxed_in": "r²SCAN", "before_relaxation": {"source": "a guess, made by putting other elements into another crystal's structure, and relaxing or resizing it with learned potentials", "space_group": "P3m1", "cell": {"a": 5.034, "c": 8.066}, "sites": [["Ta", "1a", 0, 0, 0], ["Nb", "1a", 0, 0, 0.3631], ["Nb", "1b", "1/3", "2/3", 0.4992], ["Nb", "1b", "1/3", "2/3", 0.8641], ["Zn", "1c", "2/3", "1/3", 0.4312], ["Zn", "1c", "2/3", "1/3", 0.9316], ["Zn", "3d", 0.4944, 0.5056, 0.1809], ["Zn", "3d", 0.839, 0.161, 0.6819]]}}, "values": {"formation_energy_eV_per_atom": -0.21, "energy_above_hull_meV_per_atom": 3, "cohesive_energy_eV_per_atom": 3.46, "band_gap_eV": 0.0, "states_at_fermi_level_per_eV_per_atom": 0.37, "unenhanced_sommerfeld_coefficient_mJ_per_K2_per_mol_of_atoms": 0.86, "density_g_per_cm3": 9.26, "volume_Å3_per_atom": 14.69, "magnetic_order": "none", "formation_energy_with_spin_orbit_eV_per_atom": -0.211, "band_gap_with_spin_orbit_eV": 0.0, "dimensions_of_bonding": 3, "is_polar": true, "nearest_neighbours_Å": {"Zn–Zn": 2.43, "Nb–Zn": 2.91, "Ta–Zn": 2.91}, "neighbours": {"Ta": "12 Zn (6 at 2.91, 3 at 2.92 and 3 at 2.95 Å) and 4 Nb (1 at 2.92 and 3 at 3.11 Å)", "Nb1": "12 Zn (6 at 2.91, 3 at 2.93 and 3 at 2.95 Å), 1 Ta at 2.92 Å and 3 Nb at 3.11 Å", "Nb2": "12 Zn (6 at 2.91, 3 at 2.93 and 3 at 2.95 Å) and 4 Nb (1 at 2.92 and 3 at 3.11 Å)", "Nb3": "12 Zn (6 at 2.91, 3 at 2.92 and 3 at 2.95 Å), 1 Nb at 2.92 Å and 3 Ta at 3.11 Å", "Zn1": "6 Zn at 2.51 Å and 6 Nb at 2.95 Å [icosahedron]", "Zn2": "6 Zn at 2.51 Å, 3 Nb at 2.95 Å and 3 Ta at 2.95 Å [icosahedron]", "Zn3": "6 Zn (2 at 2.43, 2 at 2.51 and 2 at 2.60 Å), 2 Ta at 2.91 Å and 4 Nb (2 at 2.91, 1 at 2.92 and 1 at 2.93 Å) [icosahedron]", "Zn4": "6 Zn (2 at 2.43, 2 at 2.51 and 2 at 2.60 Å), 5 Nb (4 at 2.91 and 1 at 2.93 Å) and 1 Ta at 2.92 Å [icosahedron]"}, "lowest_mixture_of_other_formulas": [{"formula": "NbZn2", "space_group": "P6_3/mmc", "share_of_atoms": 0.5, "formation_energy_eV_per_atom": -0.232, "structure_is_from": "the Materials Project"}, {"formula": "TaNbZn4", "space_group": "F-43m", "share_of_atoms": 0.5, "formation_energy_eV_per_atom": -0.194, "structure_is_from": "Alexandria"}], "energy_above_that_mixture_meV_per_atom": 3}, "notes_on_the_results": {"notes": ["The relaxed crystal is itself among the listed phases, one built by analogy with a form of TaNb₃Mn₈.", "No lower state came from starting with parallel or opposed spins."]}, "run_times": {"relaxation_and_ground_state": ["The learned potential PET-MAD, first guess at the structure, which DFT may not use (12 atoms): 15 s on 4 vCPUs (AMD EPYC).", "r²SCAN single point, 10 runs (12 atoms): from 12 s (240 k-points, light settings) to 52 s (600 k-points) on 4 vCPUs (AMD EPYC), summing to 4.6 min.", "r²SCAN single point, 2 runs (24 atoms, spin-polarised, light settings): 19 s (144 k-points) and 38 s (120 k-points) on 16 vCPUs (AMD EPYC).", "r²SCAN relaxation (12 atoms, 288 k-points, 5 steps): 12 s on 16 vCPUs (AMD EPYC).", "r²SCAN single point with band energies (12 atoms, 288 k-points, bands at 173 k-points): 18 s on 16 vCPUs (AMD EPYC).", "r²SCAN single point with density of states (12 atoms, 144 k-points, 1,152-point k-mesh for the density of states): 14 s on 16 vCPUs (AMD EPYC).", "r²SCAN+SOC single point with density of states (12 atoms, 144 k-points, 1,152-point k-mesh for the density of states): 36 s on 16 vCPUs (AMD EPYC).", "Together these used 56 vCPU-minutes."]}}